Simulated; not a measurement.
{"formula": "K2PbBr4", "space_group": "Cmmm", "property": "refractive index and optical absorption", "method": {"name": "r²SCAN with spin–orbit coupling, by independent particles, with the shift that would give HSE06's gap without the coupling, and without excitons, local fields or phonons", "program": "dft", "known_error": "In our tests it missed 15 measured gaps of compounds of Tl, Pb or Bi by 0.4 eV on average, mostly too low, and eight refractive indices were 4% too high."}, "notes": ["Each transition is smeared by 0.1 eV, which limits how well an onset is placed.", "If this is a halide perovskite, its gap with the coupling is far too narrow: in our tests by 0.5 eV with germanium, and in static cubic cells by 1.1 to 2.1 with tin and 1.5 with lead.", "The remaining notes are on the crystal's structure and ground state.", "Without spin–orbit coupling, the gap in r²SCAN+rVV10 of a halide of Tl or Pb is typically about 10% too narrow.", "With spin–orbit coupling a gap in r²SCAN+rVV10 is usually too narrow, so it needn't be nearer the real one than the gap without."], "values": {"refractive_index_at_long_wavelengths": 1.82, "electronic_permittivity": 3.31, "refractive_index_at_589_nm": 1.89, "refractive_index_at_589_nm_by_polarisation": {"along a": 1.86, "along b": 1.89, "along c": 1.92}, "birefringence_at_long_wavelengths": 0.052, "birefringence_at_589_nm": 0.065, "abbe_number": 15, "onset_of_direct_absorption_at_1_per_μm_eV": 3.82, "onset_above_band_gap_eV": 0.26, "onset_of_direct_absorption_at_10_per_μm_eV": 3.85, "direct_absorption_at_589_nm_per_μm": 0, "efficiency_of_an_ideal_solar_cell_0.5_μm_thick_by_direct_absorption_percent": 0.2}, "structure": {"cell": {"a": 9.329, "b": 13.027, "c": 4.489}, "sites": [["K", "4e", 0.25, 0.25, 0], ["Pb", "2c", 0.5, 0, 0.5], ["Br", "4g", 0.2775, 0, 0], ["Br", "4j", 0, 0.2677, 0.5]], "relaxed_in": "r²SCAN+rVV10", "starting_structure": "a calculated one from the Alexandria database"}, "ground_state": {"method": "r²SCAN+rVV10", "program": "dft", "energy_above_hull_meV_per_atom": 29, "magnetic_order": "none"}, "notes_on_the_results": {"notes": ["Every transition is moved up by 0.45 eV, which without the coupling would make the least direct gap 4.35 eV, as in HSE06. The coupling narrows r²SCAN's least direct gap by 0.53 eV, to 3.37 eV, which the shift makes 3.82 eV. It narrows r²SCAN's band gap by 0.53 eV, and the same change turns the 4.09 eV in HSE06 into 3.56 eV.", "All polarisations reach 1 per μm together, at 3.82 eV.", "Up to 11 eV, the mean ε₂, smoothed by 0.1 eV, has peaks of 2.4 at 4.5 eV, 4.0 at 5.3 eV, 3.9 at 6.7 eV and 3.1 at 9.5 eV.", "Without the coupling, by the same functional and shift, absorption would reach 1 per μm at 4.35 eV, which is 0.26 eV above its band gap of 4.09 eV; the spread between polarisations would be 0.51 eV; the index at 589 nm would be 1.85; the Abbe number would be 20.1; a film's efficiency would be 0.0%.", "The remaining notes are on the crystal's structure and ground state.", "Another structure of this formula, one built by analogy with a form of K₂PbCl₄, in space group Pbam, lies 25 meV per atom below the crystal."]}, "run_times": {"this_property": ["r²SCAN single point, 2 runs (7 atoms): 9 s (144 k-points) and 12 s (32 k-points) on 4 vCPUs (Intel Xeon).", "r²SCAN single point with band energies, 2 runs (7 atoms, 32 k-points): 10 s (bands at 80 k-points) and 24 s (bands at 50 k-points) on 4 vCPUs (Intel Xeon).", "HSE06 single point with band energies (7 atoms, 24 k-points, bands at 3 k-points): 7 s on 16 vCPUs (AMD EPYC).", "r²SCAN+SOC single point with band energies (7 atoms, 32 k-points, with a search for the band edges over many further k-points): 6 s on 16 vCPUs (AMD EPYC).", "r²SCAN+SOC single point with independent-particle optics (7 atoms, 54 k-points, 3,456-point k-mesh for the optics, 154 bands): 6.0 min on 16 vCPUs (AMD EPYC).", "r²SCAN single point with independent-particle optics (7 atoms, 54 k-points, 3,456-point k-mesh for the optics, 77 bands): 28 s on 16 vCPUs (AMD EPYC).", "r²SCAN single point with independent-particle optics (7 atoms, 72 k-points, 36-point k-mesh for the optics, 77 bands, k·p interpolation between the k-points): 38 s on 4 vCPUs (Intel Xeon).", "Together these used 1.9 vCPU-hours."]}}